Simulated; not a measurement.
{"series": "The hop of an interstitial Mn in crystals with a gap, at the charge 0", "what_changes": "the host", "about": "These values are gathered from the members' own records, and the series may have further members that aren't given here. A pair of members is compared in the methods that have both. The methods disagree on it if two put it in opposite orders, each by more than any stated margin, and it's otherwise too close to tell if one is within that margin. Signs are counted likewise. A percentage is null where the mean size is within the margin. Agreement between methods doesn't show that they're right.", "quantities": [{"quantity": "the migration volume, in Å³", "methods_and_checks": ["Plane-wave PAW DFT, from supercells' stresses, with each method on its own lattice. This kind missed its check against measurements. The main methods missed five measured migration volumes, all small, by 93% of their mean size on average. Only one was in a host with a gap, germanium, where r²SCAN has the right sign but over twice the size. No saddle's anisotropy was checked. A migration volume can depend on the supercell's size, mostly in oxides and Ge. In r²SCAN a larger supercell changed 13 of 77 migration volumes by over 10% and 0.5 Å³, with a median of 19% among those. Ten of them were among the 32 in oxides, and two among the five in Ge."], "members": [{"member": "SiGe ordered as zinc blende", "HSE06": 5.3, "PBEsol": 5.3}, {"member": "diamond", "note": "By the search, a change of spin on the way could lower the barrier.", "r²SCAN": 1.6, "HSE06": 1.6, "PBEsol": 1.3}, {"member": "polar Hf0.5Zr0.5O2 with its cations ordered", "note": "By the search, a change of spin on the way could lower the barrier."}, {"member": "polar orthorhombic HfO2", "note": "By the search, a change of spin on the way could lower the barrier."}, {"member": "rhombohedral LaAlO3"}, {"member": "zinc-blende BAs", "r²SCAN": 5.6, "PBEsol": 5.5}, {"member": "zinc-blende BN", "note": "By the search, a change of spin on the way could lower the barrier.", "r²SCAN": 2.5, "HSE06": 2.3, "PBEsol": 1.2}, {"member": "zinc-blende GaP", "r²SCAN": 5.9, "HSE06": 6.2, "PBEsol": 7.2}, {"member": "zircon-type ZrSiO4", "note": "In PBEsol the saddle's structure lies level with the lowest form or below it, so there the hop's values are only differences between these two structures."}, {"member": "β-Si3N4", "HSE06": 1.0, "PBEsol": 0.8}]}]}